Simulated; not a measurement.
{"material": "amorphous Fe₇₃P₁₉B₈", "nominal_atomic_percent": {"B": 8.0, "Fe": 73.0, "P": 19.0}, "how_its_cells_were_made": "The learned potential PET-OMat-S 1.0 cooled 4 melts of about 100 atoms (starting temperature 2300 to 2500 K) at 63 to 69 K/ps, with its pressure corrected to DFT's, to 45% of their starting temperature, and then to 300 K in a few ps. VASP, in r²SCAN at one k-point, with collinear spin from a ferromagnetic start, then relaxed each glass's atoms and volume at 0 K. So fast a quench leaves more disorder than a real glass has, and the composition may really crystallise or unmix.", "cell": "Number 1 of 3. One cell's values scatter about the glass's.", "atoms_in_the_cell": {"B": 8, "Fe": 71, "P": 18}, "structure": {"method": "A learned potential's quench, relaxed in r²SCAN by VASP.", "cubic_cell_side_angstrom": 10.303, "positions_angstrom": {"B": [[0.45, 2.22, 5.67], [3.28, 8.63, 7.69], [5.44, 7.44, 9.69], [0.43, 0.24, 8.06], [1.37, 3.33, 8.53], [3.66, 0.05, 3.96], [9.09, 9.32, 9.85], [6.75, 9.18, 4.51]], "Fe": [[6.93, 7.13, 7.87], [0.3, 5.28, 8.31], [8.24, 1.39, 2.7], [1.16, 1.63, 9.78], [4.62, 4.02, 1.77], [4.77, 8.57, 4.35], [6.09, 3.54, 5.84], [8.27, 3.83, 2.02], [3.77, 10.04, 6.2], [2.37, 1.38, 4.92], [10.26, 0.92, 3.99], [1.73, 7.42, 8.23], [0.32, 7.31, 6.06], [7.73, 0.02, 0.69], [3.72, 9.32, 2.18], [0.89, 9.29, 9.5], [7.51, 7.99, 9.92], [3.15, 7.48, 5.76], [4.42, 6.87, 7.83], [6.05, 0.02, 2.89], [0.32, 5.55, 1.69], [5.4, 9.42, 0.49], [0.1, 2.65, 1.84], [5.99, 6.29, 5.86], [2.01, 3.94, 0.16], [4.81, 5.67, 3.89], [1.96, 9.12, 4.15], [1.49, 9.4, 6.74], [4.26, 1.62, 2.7], [7.47, 10.04, 7.86], [9.6, 3.75, 9.82], [2.73, 5.44, 2.1], [7.48, 0.77, 5.01], [6.94, 7.26, 3.61], [9.53, 8.63, 7.9], [1.92, 0.79, 2.55], [5.56, 1.29, 7.27], [6.96, 2.75, 8.94], [9.46, 6.91, 3.97], [1.08, 3.25, 3.96], [9.21, 0.95, 9.1], [3.44, 2.67, 8.46], [1.85, 3.66, 6.38], [7.94, 4.59, 7.47], [7.64, 5.02, 4.44], [3.27, 0.19, 8.71], [9.87, 2.87, 7.54], [9.54, 0.64, 6.45], [1.72, 1.5, 7.24], [3.39, 8.17, 9.89], [8.79, 2.85, 4.87], [6.45, 5.55, 10.12], [5.07, 7.2, 1.72], [5.27, 9.12, 8.41], [5.51, 4.7, 8.03], [1.88, 7.88, 1.49], [10.07, 4.8, 5.84], [10.05, 7.39, 10.2], [2.8, 4.95, 8.43], [3.94, 4.97, 6.13], [6.32, 2.91, 3.47], [8.11, 8.56, 5.85], [8.23, 6.38, 1.56], [3.63, 3.57, 4.18], [8.55, 9.27, 3.28], [1.77, 5.65, 4.31], [6.12, 2.04, 1.03], [5.1, 1.28, 4.85], [3.61, 1.8, 0.44], [10.16, 10.29, 1.34], [4.05, 5.86, 10.21]], "P": [[4.86, 3.67, 9.93], [8.37, 2.15, 0.52], [7.07, 8.48, 1.75], [7.77, 2.08, 6.94], [1.83, 5.85, 6.58], [3.19, 7.29, 3.33], [9.72, 4.66, 3.51], [6.46, 5.17, 2.39], [5.4, 0.92, 9.44], [8.44, 6.39, 6.12], [10.02, 7.91, 2.05], [2.36, 10.12, 0.57], [3.87, 2.52, 6.28], [10.08, 9.25, 5.08], [5.88, 8.71, 6.33], [1.73, 6.21, 10.22], [2.49, 3.04, 2.15], [8.57, 5.96, 9.4]]}}, "density": {"method": "The volume that VASP's r²SCAN gave after the learned potential's quench.", "known_error": "Against 31 measured amorphous metals it was 3% high on average, and its root-mean-square error in a change was 9%.", "g_per_cm3": 7.0}}